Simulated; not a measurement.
{"film": "amorphous In–Ga–Zn oxide (In:Ga:Zn = 5:1:3)", "defect": "one H in an oxygen vacancy", "method": "Plane-wave PAW DFT in VASP 6.6.1, with the potentials In_d, Ga_d_GW, Zn, O and H, at 450 eV, in a periodic amorphous cell of about 72 metal atoms, made self-consistent at the one k-point (¼, ¼, ¼). Each run begins with a rough one in PBEsol, which in a charged cell gives a BRMIX warning, as it starts from neutral atoms. Every run is a single point at a structure that r²SCAN relaxed in our DFT code, in a cell that a learned potential had quenched. A defect's structure is a minimum from a search about one site. It needn't be the lowest there, nor its charge the stable one. The cell has one defect for about 100 O, and a uniform background cancels any charge. Its O are matched to the perfect film's by the least movement, which also names any vacant site, and a distance from the defect is from the nearest of that site and its H. r²SCAN and LAK are meta-GGAs, and HSE06 is a screened hybrid. A quadrupole coupling, as NMR sees it, is C_Q = eQV_zz/h, where V_zz is the largest principal value in size of the electric field gradient at the nucleus, with the atoms at rest and no spin. η is that tensor's asymmetry, from 0 to 1, and near 1 the sign of C_Q means little. Q is 2.85783 for ²H, −25.58 for ¹⁷O, 772 for ¹¹⁵In, 107 for ⁷¹Ga and 122 for ⁶⁷Zn, in mb (Pyykkö, Mol. Phys. 116, 1328, 2018), the last good to 8%. The cores are frozen, so their polarisation is left out. The atoms described are any H, any hydroxyl's O, the nearest metal to any H on metal and, where electrons are trapped, the nearby metal or pair of metals whose spheres gain most s electrons in r²SCAN. Beside an H, those must also match the metals that hold the electrons in our DFT code. If that leaves no O or no metal, the most changed one is added, which is that within 4 Å whose 1s level the defect moves most, up or down. In, Ga and Zn count as bonded to O within 2.65, 2.35 and 2.5 Å, and to H within 2.45, 2.2 and 2.25, and H to O within 1.3.", "film's_making": "The film is modelled by 6 cubic, periodic and stoichiometric cells of 168 atoms, with no surface and no hydrogen of their own. A learned potential cooled each from a melt, at 10 K/ps from 1,900 to 700 K, at no pressure. 2 more of this film's cells were dropped for beginning to crystallise. r²SCAN relaxed the cells to zero pressure, though a cube keeps a shear stress of about 1 GPa, and aged them: it put a vacancy (neutral, and +2) or a proton at each O, or a hydride beside each metal atom, relaxed, undid that and relaxed again, and kept any form that was over 0.04 eV lower with no O–O or metal–metal bond. A wider search can still find lower ones. A sputtered or ALD film isn't made so, and its structure may differ.", "known_errors": "Against PySCF's r²SCAN with all electrons in 11 small molecules, the gradients at In, Ga and Zn were on average 10 to 12% too small with the usual potentials, and 2 to 4% with semicore ones, which free the next s and p shells. With either they were about 4% too small at O, and 3% too large at H. In four cells of amorphous InGaZnO₄, semicore potentials raised In's by 10%, Ga's by 9% and Zn's by 4%. No value here is corrected for that. In five defects' cells with the usual potentials, a cutoff of 600 eV or four k-points moved an element's in r²SCAN by under 1% on average. No larger cell was tried, and no second code has repeated a film.", "lab_check": "Against seven measured couplings of Zn, Ga and O in crystalline oxides and hydroxides, r²SCAN's median miss was 20%, which misses our bar of 15%, LAK's 20% and HSE06's 18%. r²SCAN's were 20 to 26% too small at three Ga, 43% at the one Zn, and up to 17% too large at three O. With semicore potentials, which we tried afterwards, its median miss was 18%. We found none at In or H, or in a film.", "series": "Quadrupole couplings: single H atoms in oxygen vacancies in amorphous In–Ga–Zn oxide (In:Ga:Zn = 5:1:3)", "cell": {"name": "cell 4, site 110", "atoms_with_no_defect": "In40 Ga8 Zn24 O96", "side_Å": 13.02, "film's_density_g/cm³": 6.31}, "charge": "−1", "hydrogen_is": "H on metal", "metals_about_the_vacant_site_in_the_perfect_film": "In3Zn", "atoms_within_4_Å_of_the_defect_or_described_below,_by_their_numbers_in_this_cell,_xyz_in_Å": "the vacant site: -2.01 -0.20 -1.44; H 167: 0.00 0.00 0.00; In 8: -2.81 0.16 -2.82; In 14: -0.47 -1.08 1.40; In 37: -3.07 -0.99 -0.17; Zn 48: -1.71 1.79 0.32; O 157: -2.13 0.35 1.50; In 3: -0.36 -1.96 -2.60; O 130: 1.58 -1.64 1.52; O 93: -1.17 -0.67 -4.03; O 72: 0.26 -2.66 -0.79; O 108: -0.53 2.66 -0.85; O 80: 1.66 1.64 1.69; In 5: 2.18 -1.96 -0.67; O 147: 2.98 -0.07 -0.69; O 159: -2.01 -3.25 -2.09; O 150: -1.92 -2.48 0.78; O 79: -2.11 2.46 -3.20; O 166: -4.57 1.26 -2.94; In 30: 1.26 3.10 0.21; Zn 49: 2.34 -0.06 2.43; O 89: -4.63 -2.28 -0.94; O 116: -3.82 -1.56 -3.97; O 135: -3.68 2.43 0.02; O 88: 1.53 -0.99 -2.95; In 10: 2.52 0.85 -2.45; O 109: -4.89 -0.28 0.86; In 15: -3.85 3.10 -2.05; In 28: -4.05 -3.26 -2.70; O 94: -1.09 -1.50 3.49; O 164: 2.06 2.91 -1.72", "about_this_form": ["Its H is bonded as at charge +1, and metals nearby trap the two further electrons. Except in Ga-rich films with no In, such forms nearly always lie over their site's form at +1 in HSE06, even with the Fermi level at the conduction edge."], "nuclei": [{"nucleus": "²H of atom 167", "is": "an H on metal", "neighbours_(and_how_many_O_each_metal_has)": "In at 1.83 Å (4 O); nearest O at 2.63 and 2.74 Å", "C_Q_MHz": {"r²SCAN": 0.041, "LAK": 0.042, "HSE06": 0.041}, "η": {"r²SCAN": 0.2, "LAK": 0.21, "HSE06": 0.2}}, {"nucleus": "¹⁷O of atom 157", "is": "the most changed O within 4 Å", "neighbours_(and_how_many_O_each_metal_has)": "Zn at 1.91 Å (4 O), Zn at 1.97 Å (4 O), In at 2.20 Å (4 O), In at 2.33 Å (4 O)", "from_the_defect_Å": 2.63, "in_the_perfect_film": "Zn at 1.95 Å (4 O), Zn at 2.01 Å (4 O), In at 2.10 Å (5 O), In at 2.35 Å (5 O)", "moved_from_there_Å": 0.4, "in_the_perfect_film_in_r²SCAN": {"C_Q_MHz": 2.3, "η": 0.69}, "C_Q_MHz": {"r²SCAN": 2.89, "LAK": 2.7, "HSE06": 2.97}, "η": {"r²SCAN": 0.61, "LAK": 0.63, "HSE06": 0.63}}, {"nucleus": "¹¹⁵In of atom 14", "is": "the nearest metal to an H on metal", "neighbours": "O at 2.10, 2.12, 2.20 and 2.22 Å; H at 1.83 Å; nearest metal In at 3.04 Å", "from_the_defect_Å": 1.83, "in_the_perfect_film": "O at 2.04, 2.09, 2.10, 2.13 and 2.40 Å; nearest metal In at 3.04 Å", "moved_from_there_Å": 0.41, "in_the_perfect_film_in_r²SCAN": {"C_Q_MHz": -293, "η": 0.39}, "C_Q_MHz": {"r²SCAN": 269, "LAK": 267, "HSE06": 283}, "η": {"r²SCAN": 0.62, "LAK": 0.62, "HSE06": 0.62}}, {"nucleus": "¹¹⁵In of atom 8", "is": "a metal with a share of the trapped electrons", "neighbours": "O at 2.07, 2.20, 2.30 and 2.44 Å; nearest metal In at 2.90 Å", "from_the_defect_Å": 1.64, "in_the_perfect_film": "O at 2.03, 2.10, 2.12, 2.24 and 2.25 Å; nearest metal Zn at 3.11 Å", "moved_from_there_Å": 0.53, "s_electrons_gained_in_r²SCAN": 0.11, "in_the_perfect_film_in_r²SCAN": {"C_Q_MHz": -304, "η": 0.3}, "C_Q_MHz": {"r²SCAN": 265, "LAK": 272, "HSE06": 279}, "η": {"r²SCAN": 0.72, "LAK": 0.65, "HSE06": 0.71}}, {"nucleus": "¹¹⁵In of atom 37", "is": "a metal with a share of the trapped electrons", "neighbours": "O at 2.10, 2.17, 2.21 and 2.33 Å; nearest metal In at 2.90 Å", "from_the_defect_Å": 1.83, "in_the_perfect_film": "O at 2.06, 2.10, 2.10, 2.14 and 2.35 Å; nearest metal Ga at 2.96 Å", "moved_from_there_Å": 0.31, "s_electrons_gained_in_r²SCAN": 0.08, "in_the_perfect_film_in_r²SCAN": {"C_Q_MHz": 160, "η": 0.8}, "C_Q_MHz": {"r²SCAN": -153, "LAK": -165, "HSE06": -162}, "η": {"r²SCAN": 0.95, "LAK": 0.89, "HSE06": 0.93}}], "other_atoms_within_4_Å": {"columns": "the atom (and its neighbours), its distance from the defect in Å, C_Q in MHz in the perfect film in r²SCAN, the same here in r²SCAN, LAK and HSE06, and η here in r²SCAN", "rows": ["Zn 48 (4 O) 2.50 -26.5 -36.0 -36.4 -37.7 0.56", "In 3 (5 O, was 6 O) 2.68 222 -236 -234 -251 0.87", "O 130 (In3Zn) 2.74 2.96 1.94 1.88 1.98 0.71", "O 93 (In3Zn) 2.76 -2.95 2.55 2.38 2.74 0.70", "O 72 (In2Ga, was In3Ga) 2.78 -2.53 4.95 4.61 5.19 0.57", "O 108 (In2Zn2) 2.84 1.85 2.32 2.14 2.45 0.56", "O 80 (In2Zn) 2.89 5.64 5.31 4.80 5.61 0.81", "In 5 (6 O) 3.01 -166 -244 -242 -257 0.68", "O 147 (In2Zn) 3.06 4.01 4.46 4.13 4.72 0.40", "O 159 (In3Ga) 3.12 -1.79 -1.77 -1.65 -1.87 0.45", "O 150 (In2Ga) 3.18 3.16 3.58 3.35 3.76 0.80", "O 79 (In3Zn) 3.19 2.46 3.40 3.21 3.55 0.16", "O 166 (In3) 3.31 4.63 4.45 4.06 4.79 0.61", "In 30 (5 O) 3.36 -185 -183 -181 -196 0.52", "Zn 49 (4 O) 3.37 -7.3 -6.5 -6.6 -6.7 0.68", "O 89 (In2Ga) 3.39 4.46 4.26 3.82 4.58 0.84", "O 116 (In2Zn2) 3.39 -2.37 -1.83 -1.74 -1.95 0.76", "O 135 (In3Zn) 3.43 -2.36 2.31 2.22 2.39 0.74", "O 88 (In4) 3.47 4.06 3.78 3.54 3.98 0.32", "In 10 (5 O) 3.61 414 408 401 428 0.45", "O 109 (In2GaZn) 3.68 1.55 1.71 1.66 1.71 0.72", "In 15 (6 O) 3.82 65 -41 -41 -42 0.82", "In 28 (5 O) 3.89 -172 -132 -131 -138 0.67", "O 94 (In2Ga) 3.95 5.49 5.77 5.40 6.03 0.51", "O 164 (In3Ga) 3.96 -2.73 -2.83 -2.67 -2.91 0.87"]}, "run_times": ["r²SCAN ground state, with core levels and field gradients, in VASP, 2 runs (168 atoms): 595 to 646 s each on 16 vCPUs (AMD EPYC).", "LAK ground state, with core levels and field gradients, in VASP (168 atoms): 1,011 s on 16 vCPUs (AMD EPYC).", "HSE06 ground state, with core levels and field gradients, in VASP (168 atoms): 3,080 s on 16 vCPUs (Intel Xeon)."]}